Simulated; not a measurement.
{"formula": "B3N3H6Cl6", "space_group": "Pnma", "property": "electric field gradients and quadrupole couplings", "method": {"name": "r²SCAN+rVV10", "program": "dft", "known_error": "In our tests on 74 crystals, 83 quadrupole couplings of various elements lay typically 10% from the measured ones, and within 25% four times in five, though small ones can be far off."}, "notes": ["The gradients are for atoms at rest. Vzz is the tensor's principal value of largest size. A coupling is the size of eQVzz/h, for the isotope's tabulated quadrupole moment Q (Stone, IAEA, INDC(NDS)-0833, 2021). A site's number counts its element's sites in the structure's order.", "Our tests had no ²H, and no ¹⁴N in a molecule. Where water or a CH₃, NH₃ or NH₄ group turns, a measured coupling is an average, and can be far smaller.", "The remaining notes are on the crystal's structure and ground state.", "In a crystal of molecules, the gap in r²SCAN+rVV10 was typically 35 to 45% narrower than by G₀W₀ in our tests."], "caution": "Some of these results are doubtful; see the notes after them.", "structure": {"cell": {"a": 10.264, "b": 11.943, "c": 8.104}, "sites": [["B", "4c", 0.0394, 0.25, 0.2099], ["B", "8d", 0.1675, 0.1358, 0.9682], ["N", "4c", 0.2355, 0.25, 0.9234], ["N", "8d", 0.1136, 0.1434, 0.149], ["H", "4c", 0.2548, 0.25, 0.7996], ["H", "4c", 0.3266, 0.25, 0.9773], ["H", "8d", 0.055, 0.0747, 0.1671], ["H", "8d", 0.1907, 0.1302, 0.2274], ["Cl", "4c", 0.042, 0.25, 0.439], ["Cl", "4c", 0.3703, 0.25, 0.3665], ["Cl", "8d", 0.0354, 0.1059, 0.8212], ["Cl", "8d", 0.2077, 0.5239, 0.4669]], "relaxed_in": "r²SCAN+rVV10", "starting_structure": "a measured one from the Crystallography Open Database"}, "values": {"sites": {"B1": {"Vzz_1e21_V_per_m2": 0.54, "asymmetry": 0.99, "isotope": "11B", "quadrupole_coupling_size_MHz": 0.534, "highest_NQR_line_MHz": 0.308}, "B2": {"Vzz_1e21_V_per_m2": -0.41, "asymmetry": 1.0, "isotope": "11B", "quadrupole_coupling_size_MHz": 0.4, "highest_NQR_line_MHz": 0.231}, "N1": {"Vzz_1e21_V_per_m2": 2.1, "asymmetry": 0.92, "isotope": "14N", "quadrupole_coupling_size_MHz": 1.04, "highest_NQR_line_MHz": 1.02}, "N2": {"Vzz_1e21_V_per_m2": 1.81, "asymmetry": 0.9, "isotope": "14N", "quadrupole_coupling_size_MHz": 0.894, "highest_NQR_line_MHz": 0.872}, "H1": {"Vzz_1e21_V_per_m2": 3.33, "asymmetry": 0.0, "isotope": "2H", "quadrupole_coupling_size_MHz": 0.23, "highest_NQR_line_MHz": 0.173}, "H2": {"Vzz_1e21_V_per_m2": 2.95, "asymmetry": 0.03, "isotope": "2H", "quadrupole_coupling_size_MHz": 0.204, "highest_NQR_line_MHz": 0.154}, "H3": {"Vzz_1e21_V_per_m2": 3.06, "asymmetry": 0.01, "isotope": "2H", "quadrupole_coupling_size_MHz": 0.211, "highest_NQR_line_MHz": 0.159}, "H4": {"Vzz_1e21_V_per_m2": 3.13, "asymmetry": 0.0, "isotope": "2H", "quadrupole_coupling_size_MHz": 0.216, "highest_NQR_line_MHz": 0.162}, "Cl1": {"Vzz_1e21_V_per_m2": 20.8, "asymmetry": 0.14, "Vzz_axis": "along c (towards a neighbouring B)", "isotope": "35Cl", "quadrupole_coupling_size_MHz": 41.1, "highest_NQR_line_MHz": 20.6}, "Cl2": {"Vzz_1e21_V_per_m2": 21.4, "asymmetry": 0.03, "Vzz_axis": "towards a neighbouring B", "isotope": "35Cl", "quadrupole_coupling_size_MHz": 42.2, "highest_NQR_line_MHz": 21.1}, "Cl3": {"Vzz_1e21_V_per_m2": 21.8, "asymmetry": 0.13, "Vzz_axis": "towards a neighbouring B", "isotope": "35Cl", "quadrupole_coupling_size_MHz": 43.1, "highest_NQR_line_MHz": 21.6}, "Cl4": {"Vzz_1e21_V_per_m2": 21.4, "asymmetry": 0.03, "Vzz_axis": "towards a neighbouring B", "isotope": "35Cl", "quadrupole_coupling_size_MHz": 42.3, "highest_NQR_line_MHz": 21.2}}}, "ground_state": {"method": "r²SCAN+rVV10", "program": "dft", "energy_above_hull_meV_per_atom": 16, "magnetic_order": "none"}, "notes_on_the_results": {"notes": ["By Löwdin's projections, Cl2's p orbital along the axis of Vzz holds 1.49 electrons, and the two across it 1.92 each on average; Cl3's p orbital along the axis of Vzz holds 1.49 electrons, and the two across it 1.91 each on average; Cl4's p orbital along the axis of Vzz holds 1.50 electrons, and the two across it 1.92 each on average. These counts move charge from anions to cations, so they compare only between sites with like neighbours, and to about 0.03 electron. In our tests such counts followed large changes of a gradient, but not always those of about 10%.", "Where the asymmetry is near 1, Vzz's sign and axis say little."]}, "run_times": {"this_property": ["r²SCAN+rVV10 single point with electric field gradients (72 atoms, 54 k-points): 16 s on 16 vCPUs (AMD EPYC).", "r²SCAN+rVV10 single point (72 atoms, 54 k-points): 55 s on 16 vCPUs (Intel Xeon).", "Together these used 19 vCPU-minutes."]}}